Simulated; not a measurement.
{"series": "A free film of cubic (fluorite, Fm-3m) CeO2 with (111) faces, 5 layers of cations thick, at its crystal's own lattice, with n × (NH3 taken up) on each face of the cell", "what_changes": "the number n", "about": "These values are gathered from the members' own records, and the series may have further members that aren't given here. A pair of members is compared in the methods that have both. The methods disagree on it if two put it in opposite orders, each by more than any stated margin, and it's otherwise too close to tell if one is within that margin. Signs are counted likewise. A percentage is null where the mean size is within the margin. Agreement between methods doesn't show that they're right.", "quantities": [{"quantity": "the mean surface energy of its two faces, against free NH3 at 0 K, in J/m²", "methods_and_checks": ["Single points, in VASP unless another code is named, on r²SCAN+rVV10 structures that the learned potential PET-MAD searched, at 0 K with static nuclei. One-shot HSE06 is HSE06's energy and levels on r²SCAN+rVV10's orbitals, without self-consistency. r²SCAN+rVV10's adsorption energies of water, with no vibrations, against 10 heats measured on oxides' powders: 39% off on average (our mark is 25%), and 10 are too large in size; the changes between them are 59% off (mark 50%), and 26 of 33 go the right way. This missed our marks. r²SCAN+rVV10's adsorption energies of water and ammonia, with no vibrations, against 6 from thermal desorption off single faces of TiO2 and MgO: 24% off on average (our mark is 25%), and 5 are too large in size; the changes between them are 40% off (mark 50%), and 6 of 6 go the right way. This met our marks. r²SCAN+rVV10's surface energies with water, against 7 measured on powders: 62% off on average (our mark is 25%), and 0 are too large in size; the changes between them are 92% off (mark 50%), and 13 of 17 go the right way. This missed our marks. A search with twice the effort, from another seed, found a lower form, by over 0.02 J/m², in 3 of 34 films with an ending or moved ions that keep their phase. The largest gain was 0.09 J/m², or 8% of their mean surface energy. The records give the forms so found, but a film with no such start may have missed as much."], "members": [{"member": "n = 1", "r²SCAN+rVV10": 0.828, "r²SCAN": 0.654, "PBEsol": 0.642, "LDA": 0.762, "one-shot HSE06": 0.64}, {"member": "n = 3", "note": "Some of its molecules are on no cation, and its levels depend on how those are turned, so they aren't compared.", "r²SCAN+rVV10": 0.462, "r²SCAN": 0.38, "PBEsol": 0.358, "LDA": 0.296, "one-shot HSE06": 0.445}], "agreement": {"margin": 0.02, "all methods": {"on_each_member's_sign": {"agree": 2, "disagree": 0}, "on_each_pair's_order": {"agree": 1, "disagree": 0}}, "r²SCAN against r²SCAN+rVV10": {"on_each_member's_sign": {"agree": 2, "disagree": 0}, "on_each_pair's_order": {"agree": 1, "disagree": 0}, "mean_difference": -0.128, "mean_absolute_difference_as_percent_of_the_mean_size": 19.8, "mean_absolute_difference_in_changes_between_members_as_percent_of_their_mean_size": 25.1}, "PBEsol against r²SCAN+rVV10": {"on_each_member's_sign": {"agree": 2, "disagree": 0}, "on_each_pair's_order": {"agree": 1, "disagree": 0}, "mean_difference": -0.145, "mean_absolute_difference_as_percent_of_the_mean_size": 22.5, "mean_absolute_difference_in_changes_between_members_as_percent_of_their_mean_size": 22.4}, "LDA against r²SCAN+rVV10": {"on_each_member's_sign": {"agree": 2, "disagree": 0}, "on_each_pair's_order": {"agree": 1, "disagree": 0}, "mean_difference": -0.116, "mean_absolute_difference_as_percent_of_the_mean_size": 18.0, "mean_absolute_difference_in_changes_between_members_as_percent_of_their_mean_size": 27.3}, "one-shot HSE06 against r²SCAN+rVV10": {"on_each_member's_sign": {"agree": 2, "disagree": 0}, "on_each_pair's_order": {"agree": 1, "disagree": 0}, "mean_difference": -0.102, "mean_absolute_difference_as_percent_of_the_mean_size": 15.9, "mean_absolute_difference_in_changes_between_members_as_percent_of_their_mean_size": 46.7}}}, {"quantity": "the film's energy over the compound's usual crystal, against free NH3 at 0 K, in meV per cation", "methods_and_checks": ["Single points, in VASP unless another code is named, on r²SCAN+rVV10 structures that the learned potential PET-MAD searched, at 0 K with static nuclei. One-shot HSE06 is HSE06's energy and levels on r²SCAN+rVV10's orbitals, without self-consistency. r²SCAN+rVV10's adsorption energies of water, with no vibrations, against 10 heats measured on oxides' powders: 39% off on average (our mark is 25%), and 10 are too large in size; the changes between them are 59% off (mark 50%), and 26 of 33 go the right way. This missed our marks. r²SCAN+rVV10's adsorption energies of water and ammonia, with no vibrations, against 6 from thermal desorption off single faces of TiO2 and MgO: 24% off on average (our mark is 25%), and 5 are too large in size; the changes between them are 40% off (mark 50%), and 6 of 6 go the right way. This met our marks. r²SCAN+rVV10's surface energies with water, against 7 measured on powders: 62% off on average (our mark is 25%), and 0 are too large in size; the changes between them are 92% off (mark 50%), and 13 of 17 go the right way. This missed our marks. A search with twice the effort, from another seed, found a lower form, by over 0.02 J/m², in 3 of 34 films with an ending or moved ions that keep their phase. The largest gain was 0.09 J/m², or 8% of their mean surface energy. The records give the forms so found, but a film with no such start may have missed as much."], "members": [{"member": "n = 1", "r²SCAN+rVV10": 263.6, "r²SCAN": 208.2, "PBEsol": 204.2, "LDA": 242.7, "one-shot HSE06": 203.9}, {"member": "n = 3", "note": "Some of its molecules are on no cation, and its levels depend on how those are turned, so they aren't compared.", "r²SCAN+rVV10": 147.0, "r²SCAN": 120.9, "PBEsol": 113.9, "LDA": 94.2, "one-shot HSE06": 141.7}], "agreement": {"margin": 3.0, "all methods": {"on_each_member's_sign": {"agree": 2, "disagree": 0}, "on_each_pair's_order": {"agree": 1, "disagree": 0}}, "r²SCAN against r²SCAN+rVV10": {"on_each_member's_sign": {"agree": 2, "disagree": 0}, "on_each_pair's_order": {"agree": 1, "disagree": 0}, "mean_difference": -40.8, "mean_absolute_difference_as_percent_of_the_mean_size": 19.8, "mean_absolute_difference_in_changes_between_members_as_percent_of_their_mean_size": 25.1}, "PBEsol against r²SCAN+rVV10": {"on_each_member's_sign": {"agree": 2, "disagree": 0}, "on_each_pair's_order": {"agree": 1, "disagree": 0}, "mean_difference": -46.3, "mean_absolute_difference_as_percent_of_the_mean_size": 22.5, "mean_absolute_difference_in_changes_between_members_as_percent_of_their_mean_size": 22.6}, "LDA against r²SCAN+rVV10": {"on_each_member's_sign": {"agree": 2, "disagree": 0}, "on_each_pair's_order": {"agree": 1, "disagree": 0}, "mean_difference": -36.9, "mean_absolute_difference_as_percent_of_the_mean_size": 17.9, "mean_absolute_difference_in_changes_between_members_as_percent_of_their_mean_size": 27.4}, "one-shot HSE06 against r²SCAN+rVV10": {"on_each_member's_sign": {"agree": 2, "disagree": 0}, "on_each_pair's_order": {"agree": 1, "disagree": 0}, "mean_difference": -32.5, "mean_absolute_difference_as_percent_of_the_mean_size": 15.8, "mean_absolute_difference_in_changes_between_members_as_percent_of_their_mean_size": 46.7}}}, {"quantity": "the energy of the change from the bare film, against free NH3 at 0 K, in eV for each (NH3 taken up)", "methods_and_checks": ["Single points, in VASP unless another code is named, on r²SCAN+rVV10 structures that the learned potential PET-MAD searched, at 0 K with static nuclei. One-shot HSE06 is HSE06's energy and levels on r²SCAN+rVV10's orbitals, without self-consistency. r²SCAN+rVV10's adsorption energies of water, with no vibrations, against 10 heats measured on oxides' powders: 39% off on average (our mark is 25%), and 10 are too large in size; the changes between them are 59% off (mark 50%), and 26 of 33 go the right way. This missed our marks. r²SCAN+rVV10's adsorption energies of water and ammonia, with no vibrations, against 6 from thermal desorption off single faces of TiO2 and MgO: 24% off on average (our mark is 25%), and 5 are too large in size; the changes between them are 40% off (mark 50%), and 6 of 6 go the right way. This met our marks. r²SCAN+rVV10's surface energies with water, against 7 measured on powders: 62% off on average (our mark is 25%), and 0 are too large in size; the changes between them are 92% off (mark 50%), and 13 of 17 go the right way. This missed our marks. A search with twice the effort, from another seed, found a lower form, by over 0.02 J/m², in 3 of 34 films with an ending or moved ions that keep their phase. The largest gain was 0.09 J/m², or 8% of their mean surface energy. The records give the forms so found, but a film with no such start may have missed as much."], "members": [{"member": "n = 1", "r²SCAN+rVV10": -0.724, "r²SCAN": -0.602, "PBEsol": -0.59, "LDA": -0.818, "one-shot HSE06": -0.518}, {"member": "n = 3", "note": "Some of its molecules are on no cation, and its levels depend on how those are turned, so they aren't compared.", "r²SCAN+rVV10": -0.63, "r²SCAN": -0.491, "PBEsol": -0.498, "LDA": -0.768, "one-shot HSE06": -0.38}], "agreement": {"margin": 0.03, "all methods": {"on_each_member's_sign": {"agree": 2, "disagree": 0}, "on_each_pair's_order": {"agree": 1, "disagree": 0}}, "r²SCAN against r²SCAN+rVV10": {"on_each_member's_sign": {"agree": 2, "disagree": 0}, "on_each_pair's_order": {"agree": 1, "disagree": 0}, "mean_difference": 0.131, "mean_absolute_difference_as_percent_of_the_mean_size": 19.3, "mean_absolute_difference_in_changes_between_members_as_percent_of_their_mean_size": 18.1}, "PBEsol against r²SCAN+rVV10": {"on_each_member's_sign": {"agree": 2, "disagree": 0}, "on_each_pair's_order": {"agree": 1, "disagree": 0}, "mean_difference": 0.133, "mean_absolute_difference_as_percent_of_the_mean_size": 19.6, "mean_absolute_difference_in_changes_between_members_as_percent_of_their_mean_size": 2.1}, "LDA against r²SCAN+rVV10": {"on_each_member's_sign": {"agree": 2, "disagree": 0}, "on_each_pair's_order": {"agree": 1, "disagree": 0}, "mean_difference": -0.116, "mean_absolute_difference_as_percent_of_the_mean_size": 17.1, "mean_absolute_difference_in_changes_between_members_as_percent_of_their_mean_size": 46.8}, "one-shot HSE06 against r²SCAN+rVV10": {"on_each_member's_sign": {"agree": 2, "disagree": 0}, "on_each_pair's_order": {"agree": 1, "disagree": 0}, "mean_difference": 0.228, "mean_absolute_difference_as_percent_of_the_mean_size": 33.7, "mean_absolute_difference_in_changes_between_members_as_percent_of_their_mean_size": 46.8}}}, {"quantity": "the mean surface stress, in N/m", "methods_and_checks": ["Single points, in VASP unless another code is named, on r²SCAN+rVV10 structures that the learned potential PET-MAD searched, at 0 K with static nuclei. One-shot HSE06 is HSE06's energy and levels on r²SCAN+rVV10's orbitals, without self-consistency. It hasn't been checked against measurements. A search with twice the effort, from another seed, found a lower form, by over 0.02 J/m², in 3 of 34 films with an ending or moved ions that keep their phase. The largest gain was 0.09 J/m², or 8% of their mean surface energy. The records give the forms so found, but a film with no such start may have missed as much."], "members": [{"member": "n = 1", "r²SCAN+rVV10": 3.47}, {"member": "n = 3", "note": "Some of its molecules are on no cation, and its levels depend on how those are turned, so they aren't compared.", "r²SCAN+rVV10": 2.97}]}]}